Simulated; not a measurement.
{"formula": "KUVCl6", "space_group": "P-31c", "property": "orbital make-up of the electronic states", "method": {"name": "r²SCAN+U+rVV10 (U = 1 eV on V), with Löwdin's projections of the states", "program": "our DFT code", "known_error": "In our tests on eleven compounds of Cr to Ni, VASP's U, which acts on other orbitals than our DFT code's, gave the d states 1 to 9 points more of the valence edge, in one made the lowest empty state another band's, and moved the d states' centre up by up to 0.4 eV and the anion's p down by up to 0.6 in the five where those were compared, while another choice of orbitals often changes a share by 10 to 60% of itself."}, "notes": ["Our DFT code projects the states on free atoms' orbitals, made orthogonal by Löwdin's method, and our own script averages over energy, so counts and shares are approximate.", "A shell's centre is the mean energy of the middle 80% of its filled states, over all its element's atoms, and its marks are the means around their 10% and 90% points. Its count includes its share of the bonds, so a formally empty shell has one too.", "Energies are from the valence-band top, and states are counted down to −12 eV, or −17 for K 3p, U 6d, V 3d and Cl 3p. A shell may have gaps between its marks, so its centre is a mean and needn't be a level. Weight in a distant band can pull a mark far out, and the centre too.", "The U lowers the filled states of the shell that it acts on and raises the empty ones, so these figures depend on its size.", "In reality the 5f states of U are much changed by spin–orbit coupling and by correlation, which are left out, so their figures are only a rough guide.", "The shares of the highest filled and the lowest empty state are means over any states that are degenerate with them. Those within 0.3 eV can differ, since a flatter band nearby can outweigh that state.", "The rest of the states lies in shells that aren't named, such as most elements' outer s, or in no orbital, as between the atoms. Most metals' empty p shells aren't projected on, so their neighbours' counts and shares take in part of that weight.", "The d shell of U is wide enough to take in part of the neighbours' states, so its weight in the filled states can be too high.", "The remaining notes are on the crystal's structure and ground state.", "A partly filled 5f shell has several states in r²SCAN, and a calculation can end in one that is up to 0.1 eV per atom above the lowest, with another gap and another ranking of the magnetic orders. In our tests against measurement, r²SCAN bound uranium's fluorides and chlorides too strongly, by 0.06 to 0.24 eV per atom, and most at its highest valences.", "The ground state's moments on uranium are the spins alone, without the orbital moments that spin–orbit coupling brings. The real moments on uranium, and their order, may be quite different, or they may vanish.", "r²SCAN puts the filled 5f levels of uranium too high and the empty ones too low, so the real gap may be much wider than r²SCAN's, as it was by 1.5 to 2 eV in our tests of three dioxides.", "With spin–orbit coupling a gap in r²SCAN+U+rVV10 is usually too narrow, so it needn't be nearer the real one than the gap without.", "r²SCAN+U+rVV10 can choose the wrong magnetic order, or give one to a crystal that really has none."], "caution": "The crystal's structure or ground state is in some doubt; see the notes after the results.", "structure": {"cell": {"a": 6.828, "c": 13.088}, "sites": [["K", "2b", 0, 0, 0], ["U", "2c", "1/3", "2/3", 0.25], ["V", "2d", "2/3", "1/3", 0.25], ["Cl", "12i", 0.0286, 0.3787, 0.6371]], "relaxed_in": "r²SCAN+U+rVV10 (U = 1 eV on V)", "starting_structure": "a calculated one from the Alexandria database"}, "values": {"filled_shells": {"K 3p": {"electrons_per_atom": 5.9, "centre_eV": -14.53, "lower_mark_eV": -14.6, "upper_mark_eV": -14.5}, "U 6d": {"electrons_per_atom": 1.3, "centre_eV": -5.38, "lower_mark_eV": -6.1, "upper_mark_eV": -4.3}, "U 5f": {"electrons_per_atom": 3.3, "centre_eV": -0.09, "lower_mark_eV": -2.5, "upper_mark_eV": 0.0}, "V 3d": {"electrons_per_atom": 3.6, "centre_eV": -2.23, "lower_mark_eV": -5.4, "upper_mark_eV": -1.5}, "Cl 3p": {"electrons_per_atom": 5.5, "centre_eV": -4.87, "lower_mark_eV": -5.9, "upper_mark_eV": -4.0}}, "shares_within_0.3_eV_of_the_valence_band_top_percent": {"U 5f": 96, "Cl 3p": 3, "V 3d": 1, "the rest": 1}, "shares_within_0.3_eV_of_the_conduction_band_bottom_percent": {"U 5f": 75, "V 3d": 13, "Cl 3p": 5, "U 6d": 3, "the rest": 4}, "shares_of_the_highest_filled_state_percent": {"U 5f": 95, "Cl 3p": 3, "V 3d": 2, "the rest": 1}, "shares_of_the_lowest_empty_state_percent": {"U 5f": 64, "V 3d": 24, "Cl 3p": 5, "U 6d": 1, "the rest": 7}, "other_spins_edge_below_the_valence_band_top_eV": 3.89, "other_spins_edge_above_the_conduction_band_bottom_eV": 0.57, "top_and_bottom_have_opposite_spins": false}, "ground_state": {"method": "r²SCAN+U+rVV10", "program": "our DFT code", "energy_above_hull_meV_per_atom": 70, "magnetic_order": "ferromagnetic", "kind_of_order_is_decided_in_this_method": false}, "notes_on_the_results": {"notes": ["The highest energy at which K 3p holds most of the states is −14.51 eV, and the next band begins 7.95 eV above that.", "The remaining notes are on the crystal's structure and ground state.", "The magnetic order is undecided, since the lowest states are too close to rank with confidence."]}, "run_times": {"this_property": ["Our DFT code, r²SCAN+U+rVV10 single point with density of states (18 atoms, 75 k-points, 500-point k-mesh for the density of states, spin-polarised): 2.3 min on 16 vCPUs (Intel Xeon)."]}}